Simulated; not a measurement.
{"formula": "YVO4", "space_group": "I4_1/amd", "property": "point defect", "of": {"defect": "Mo on V's site"}, "method": {"name": "r²SCAN supercell at one k-point, searched from several starting structures in PBEsol, relaxed in VASP, given its energies by single points in our DFT code, corrected for its size, and set against HSE06's band edges, with VASP's changes of energy in a larger supercell of 96 atoms", "program": "VASP 6.6.1 for the supercells' structures, with our DFT code for their energies, our DFT code for the band edges and the permittivity, and pydefect 0.10.1 for the correction", "known_error": "Twenty donors' levels were 0.15 eV from measured ones on average, but the seven deeper than 0.1 eV were 0.4 off and the worst 1.4; formation energies were 0.5 eV off for Schottky and Frenkel pairs, nearly all in halides, and a like calculation of neutral oxygen vacancies was 0.8 eV off; those tests had no larger supercell. All those tests but the oxygen vacancies' had VASP's energies for the supercells, and not our DFT code's. The cells weren't relaxed again in our DFT code, which would usually change the energies only slightly. A capture's relaxation and emission peak are more sensitive to that."}, "notes": ["Charges from +1 to −1 were calculated, in a supercell of 48 atoms whose images lie 9.5 Å apart. There, at one mean-value k-point, away from Γ, VASP relaxed nine defect structures with PBEsol, and then, with r²SCAN, the best at each charge that the defect held. A relaxation stops, often at its first step in the second functional, once it is predicted to gain under 4 meV more in the first or 8 meV in the second, and that gain is counted. One that runs out of steps may have up to 50 meV left. The size correction (after Kumagai and Oba) uses a static permittivity of 9.3 to 14.9 by axis.", "Only the nearest neighbours are listed, so longer bonds may be left out. In such a compound of V, HSE06's gap may be too wide as well as too narrow, and the levels' depths err with it. The edges' error also passes into the formation energies of charged states, and of those with a shallow or localised carrier.", "The remaining notes are on the crystal's structure and ground state.", "In our tests on thirteen oxides of pentavalent V, the gap in r²SCAN was from 13% narrower than the measured one to 30% wider, and more often wider."], "caution": "Some of these results are doubtful; see the notes after them.", "structure": {"origin_choice": 2, "cell": {"a": 7.129, "c": 6.284}, "sites": [["Y", "4a", 0, 0.75, 0.125], ["V", "4b", 0, 0.25, 0.375], ["O", "16h", 0, 0.066, 0.2014]], "relaxed_in": "r²SCAN", "starting_structure": "a measured one from the Crystallography Open Database"}, "values": {"host_band_gap_eV": 4.49, "stable_charges": [1, 0], "further_charges_may_be_stable": true, "transition_levels": [{"charges": "+1/0", "above_valence_band_eV": 3.47, "below_conduction_band_eV": 1.02, "kind": "electron localised at the defect"}], "formation_energy_with_fermi_level_at_valence_band_top_eV": {"+1": -3.14, "0": 0.33}, "formation_energy_with_fermi_level_in_mid_gap_eV": -0.9, "growth_for_these_energies": {"favours_the_defect": "most", "chemical_potentials_from_elements_at_0_K_eV": {"Mo": -0.96, "V": -3.11}, "in_equilibrium_with": ["solid MoO₂ from the Materials Project", "solid Y₂MoO₆ from the Materials Project"]}, "unpaired_electrons": {"+1": 0, "0": 1}}, "ground_state": {"method": "r²SCAN", "program": "our DFT code", "energy_above_hull_meV_per_atom": 0, "magnetic_order": "none"}, "notes_on_the_results": {"notes": ["Aligned by the mean electrostatic potential, HSE06's valence-band top lies 0.69 eV below r²SCAN's, and its conduction-band bottom 0.50 eV above r²SCAN's, whose gap is 3.30 eV with the supercell's settings. Unless it is said below, a deep level stays put while those edges move, so its depth changes by that edge's shift.", "The formation energies and levels are from single points in our DFT code with r²SCAN, at the same k-point, on the structures that VASP relaxed: the perfect cell's and the defect's at a charge of +1, and also as the trapped electron distorts it. The elements' energies are our DFT code's too, as the chemical potentials are. The structures, the spins, the orbitals that decide which states count, the changes in the larger supercell and the relaxation that follows a capture are VASP's. So are r²SCAN's own gap and band edges above, and the energy by which the perfect crystal traps a carrier, which therefore compares only roughly with the energies here.", "With r²SCAN, VASP also relaxed the states that are stable or nearly so in a larger supercell, of 96 atoms whose images lie 11.9 Å apart, and corrected them likewise. That changed their energies by +0.08 eV at +1 and +0.03 eV at 0 with the electron trapped. The results include those changes, while the structures, the relaxation that follows a capture and any other state's energy are the first cell's. Counting from the valence-band top, the first cell alone gave (+1/0) at 3.53 eV.", "At the level (+1/0) the electron is localised on a single Mo (one with 4 O neighbours). Its energy is taken from the orbital that it fills, in the distorted cell with that orbital empty, since r²SCAN would spread it out, and moves with the conduction-band bottom from r²SCAN to HSE06. It isn't known whether the defect can turn negative, since no starting structure put a second electron into the first one's distortion.", "At a charge of +1, it has 4 O at 1.75 Å, where V had 4 O at 1.71 Å. At a charge of 0 the defect has the localised electron. 67% of its orbital is on one Mo, with 26% in all on four O nearby. The Mo's 4 bonds to O, of 1.75 Å, lengthen by 0.06 Å.", "No figures are given for its capture of a hole at a charge of 0, since the larger supercell changed the energies of the two charges, but the atoms' relaxation between them was calculated only in the smaller one.", "Where Mo has a partly filled d or f shell, its levels are less sure, since r²SCAN misplaces such a shell. At a charge of −1 the extra electrons spread widely from each of the search's usual starting structures that settled in PBEsol, whose conduction band lies too low. So three distorted starting structures were relaxed again at a k-point where that band lies 0.44 eV higher. None gave a settled structure with those electrons localised in the gap. A DX centre isn't ruled out.", "By this method an electron also traps itself in the perfect crystal, by 0.39 eV, so no more than the rest of its depth binds it to the defect.", "O₂ is taken as no richer than at 1000 K and 1 bar, and all else is at 0 K. With the Fermi level less than 3.14 eV above the valence-band top its energy is below zero, so it would form until it had pushed the Fermi level back.", "The remaining notes are on the crystal's structure and ground state.", "Only estimates put some other structures of this formula higher, so one may still be lower. They rest on stored DFT results in our DFT code's r²SCAN and our DFT code's r²SCAN+rVV10, shifted by a fit to the scale of our DFT code's r²SCAN. Only the shift depends on structures that a learned potential relaxed."]}, "run_times": {"this_property": ["Our DFT code, r²SCAN single point, 4 runs: from 3 s (12 atoms, 4×4×4 k-mesh) to 31 s (48 atoms, 1 k-point, charged cell) on 4 vCPUs (Intel Xeon), summing to 78 s.", "Our DFT code, HSE06 single point with band energies (12 atoms, 32 k-points, bands at 1 k-point): 10 s on 16 vCPUs (AMD EPYC 9R45).", "Our DFT code, r²SCAN single point with band energies, 2 runs (12 atoms, 5×5×5 k-mesh): 7 s (bands at 4 k-points) and 15 s (bands at 14 k-points) on 4 vCPUs (Intel Xeon).", "Our DFT code, r²SCAN DFPT Γ-point phonons, permittivity and Born charges with their ground state (12 atoms, 4×4×4 k-mesh, further k-points of its own for the field's response): 44 s on 4 vCPUs (Intel Xeon).", "pydefect, finite-size charge corrections, 15 runs: 2 to 3 s each on 4 vCPUs (Intel Xeon), summing to 33 s.", "Its runs, timed or not, include those on the perfect crystal, and any on an element, but not those behind its hull of competing phases."]}}